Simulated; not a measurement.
{"formula": "Ca4YAg5", "space_group": "P4/mmm", "property": "optical response and colour of a metal", "method": {"name": "r²SCAN", "program": "dft", "known_error": "In our tests on 21 metals, its reflectance near 633 nm missed the measured one by 4 percentage points in the median, but by 19 to 28 in copper, TiN and AuAl₂, and in an earlier test by 38 in VN."}, "notes": ["The spectrum is that of independent particles, without local fields or spin–orbit coupling. The free electrons' damping isn't calculated, but taken as 0.1 eV. The transitions between bands are smeared by 0.1 eV, and their lifetimes, which would smooth peaks and dips, are left out.", "A reflectance is a flat surface's at normal incidence, and the colour is that of its mirror reflection in daylight. They and ε are means over polarisations. The film is free-standing and has that mean ε, and the sunlight is AM1.5G. The sphere is far smaller than the wavelength, and a value for a range is a mean over photon energy.", "r²SCAN puts the filled d bands of Ag too high, so any transitions from them begin too low, in a true metal by some tenths of an eV.", "The lowest plasmon is taken as the first energy at which ε₁ rises through zero with an ε₂ under 2, or under 5 if that zero is sharp. The strongest peak of energy loss can lie far higher. Over 8 eV ε₁ often grazes zero, so the plasmon can be many eV wide, and another zero could have counted. Its energy hasn't been tested against measurement."], "structure": {"cell": {"a": 3.666, "c": 18.446}, "sites": [["Ca", "2g", 0, 0, 0.1981], ["Ca", "2g", 0, 0, 0.3998], ["Y", "1a", 0, 0, 0], ["Ag", "1d", 0.5, 0.5, 0.5], ["Ag", "2h", 0.5, 0.5, 0.0913], ["Ag", "2h", 0.5, 0.5, 0.3004]], "relaxed_in": "r²SCAN", "starting_structure": "a calculated one from the Alexandria database"}, "values": {"unscreened_plasma_energy_of_free_electrons_eV": 5.34, "least_unscreened_plasma_energy_over_polarisations_eV": 4.87, "polarisation_of_plasmon_and_onset": "across c", "lowest_plasmon_eV": 10.23, "interband_onset_eV": null, "reflectance_percent": {"450 nm": 48, "550 nm": 60, "633 nm": 62, "650 nm": 61}, "permittivity_at_633_nm": {"ε1": -6.9, "ε2": 8.4}, "interband_ε2": {"0.5 eV": 54, "0.75 eV": 19, "1 eV": 8.7, "1.25 eV": 5.9, "1.5 eV": 5.6, "2 eV": 7.7, "3 eV": 4.0, "5 eV": 3.0}, "plasmonic_quality_−ε1/ε2_at_633_nm": 0.81, "colour_CIELAB": {"L*": 81, "a*": 0, "b*": 12, "C*": 12}, "sunlight_absorbed_by_an_opaque_piece_percent": 31, "daylight_through_a_10_nm_film_percent": 52, "width_of_hyperbolic_range_eV": 0.0, "absorption_of_a_small_sphere_in_water_um2_per_um3": {"400 to 700 nm": 46, "700 to 1350 nm": 7.4}, "mean_interband_ε2_from_800_to_2500_nm": 15}, "ground_state": {"method": "r²SCAN", "program": "dft", "energy_above_hull_meV_per_atom": 25, "magnetic_order": "none"}, "notes_on_the_results": {"notes": ["The free electrons' plasma energy is 5.34 eV (5.6 across c and 4.9 along c). The plasmon is given for light polarised across c, where the crystal conducts best. That polarisation's ε₁ first rises through zero at 3.72 eV, but with an ε₂ of 3.6 that is too damped to count as a plasmon. With such a loss a zero counts only if its width is under a fifth of its energy, and this one's width is 3.47 eV. The lowest zero that is sharp, or has little loss, is the plasmon at 10.23 eV.", "Up to 8 eV, the mean ε₂ of the transitions between bands has local peaks of 8.1 at 1.9 eV, 5.2 at 4.5 eV and 4.4 at 6.1 eV. For light polarised across c, the ε₂ of the transitions between bands is already over 1 at 0.3 eV, the lowest energy that is looked at, so no onset is given. A clear window, in which it stays under 1 just above the plasmon, is looked for only where the plasmon lies under 5 eV.", "At 633 nm, depending on the polarisation, it reflects 64% across c and 57% along c, a contrast of 7 points.", "Between 0.5 and 5 eV, a small sphere of it in water absorbs with its most prominent peak at 4.83 eV, where its cross-section for each volume is 93 μm² per μm³ and ε is −0.91 + 3.6i. The sphere's plasmon needs ε₁ near −3.5 and a small ε₂.", "From 7.06 eV to 7.52 eV, ε₁ is negative for one polarisation and positive for another, and that is the widest of several such stretches. But to count as hyperbolic it has to be larger in size than ε₂ in both, and no such range is 0.05 eV wide. Within that stretch it comes nearest at 7.40 eV, where ε is 0.45 + 3.1i across c and −0.39 + 2.9i along c."]}, "run_times": {"this_property": ["r²SCAN single point with independent-particle optics (10 atoms, 288 k-points, 171 bands, k·p interpolation between the k-points): 2.3 min on 4 vCPUs (AMD EPYC)."]}}